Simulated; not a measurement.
{"material": "amorphous SiO₂/largely crystalline HfO₂ with an oxide layer of B, at 10.9×10¹⁴ cations/cm²", "family": "thinner and thicker dipole layers between amorphous silica and largely crystalline hafnia", "design": {"dopant": "B", "codopant": null, "share": 50, "cations": 12}, "added_cations_1e14_per_cm2": {"B": 10.88}, "method": "Learned potentials made this structure. NEP89 quenched the two films, and PET-MAD relaxed them, and then, with every mass set to 25 u, melted the middle of the stack at 5000 K, held it at 3200 K for 4.5 ps, cooled it to 1400 K in 9 ps and then to 100 K, and relaxed it. r²SCAN at 500 eV (PAW, Γ point, dipole correction) then relaxed it for up to 12 steps, towards 0.12 eV/Å. Atoms tagged 0 stayed where the potentials put them, and those tagged 2 moved as one body. The undoped stacks' and crystalline oxides' values were calculated beforehand in the DFT code, with the same PAW files. A threshold shift is the vacuum step of a blank, which is the same stack with a layer of HfO₂, less this stack's. The blank's layer has as many cations as this one. What HSE06 adds to the blank is taken from a blank with eight. No cell was tested for whether bonds still join the silica to the hafnia.", "check_against_measurements": "At this dose the method failed its check. With La, Al and Y, mean shifts from the blank were 0.37 V off, where predicting no shift gives 0.29, though the three came out in the measured order. From the stack with no layer, which wasn't the check's zero, they were 0.20 V off. The measured values were interpolated or scaled from other doses, and the other elements and quantities are unchecked at this one. No measured shift was compared for B.", "limits": "There is no silicon channel, gate metal or fixed charge, and the layer was put at the interface by hand. The potentials have no explicit long-range electrostatics. PET-MAD's energies favour large dipoles more than r²SCAN's do, so it probably exaggerates differences between layers. The slab's free faces can set its gap. The melt's height is fixed by an assumed volume for each oxide, which the added thickness mostly repeats.", "note": "This is one small glass. Its step scatters from glass to glass by 0.6 to 1.2 V, depending on the layer, so only the mean of many is a prediction. A state's shares are as the DFT code divides it among the atoms, and another division would give other shares.", "zero_of_the_shifts": "The blank only adds HfO₂ to HfO₂, which should shift nothing, yet its vacuum step lies 0.41 ± 0.05 V from that of the stack with no layer, for an unknown cause. So the zero of these shifts is unsure by about that much, and those from the blank were mostly more negative than the measured ones. This layer's mean shift is negative from the blank and positive from the stack with no layer, so the calculation doesn't show which way it moves a threshold.", "threshold_shift_of_all_cells_V": {"mean": -0.184, "standard_error": 0.105, "cells": 127, "mean_from_the_stack_with_no_layer": 0.22}, "r2SCAN": {"vacuum_step_hafnia_less_silica_eV": -0.251, "slab_gap_eV": 3.788, "highest_filled_state_shares": {"Si": 0.0, "O": 0.96, "Hf": 0.04, "B": 0.0}, "lowest_empty_state_shares": {"Si": 0.0, "O": 0.42, "Hf": 0.56, "B": 0.01}, "threshold_shift_V": -1.407, "largest_force_left_eV_per_angstrom": 0.093, "dopants": {"B": {"effective_coordination_number": 3.03, "oxygen_bond_angstrom": 1.382, "share_of_its_oxygens_on_Si": 0.08, "share_of_its_oxygens_on_Hf": 0.56}}, "Si_O_Si_bridges": 47, "oxygens_on_one_Si": 2, "O_O_bonds": 0}, "structure_from_the_learned_potentials": {"cell_angstrom": [10.5, 10.5, 30.0], "elements": "Si O Si Si Si O O O O Si O O Si O O O O O Si O O Si O O Si Si O Si O Si O O O O Si O O Si O Si O O O Si Si O Si Si Si O Si O O O Si O O O O O O O O Si O O O O O Si O O Hf O Hf O O O O O O Hf O O O Hf Hf O Hf O O Hf Hf Hf O O Hf O Hf O O Hf Hf Hf O Hf O O O Hf O O Hf Hf Hf O O O O O O Hf O O Hf O O O O O O O O O O Hf O O Hf Hf O O O O B B B B O O O O O B B O O O O O O B B B B O B B O O O O O O", "tags": "000010011100010000011100110110011101101110000110110000111001101111001000221212122212212122222111211121122122221122122121122111222221111112111111111111111111111111111111111111", "positions_angstrom": [[8.664, 9.329, 6.405], [10.185, 8.838, 6.344], [7.684, 6.596, 6.258], [7.259, 2.282, 8.684], [7.806, 8.866, 11.779], [2.057, 10.131, 6.326], [5.978, 1.662, 7.891], [2.636, 5.609, 11.531], [4.293, 7.635, 12.079], [2.844, 2.383, 9.247], [9.453, 3.037, 5.412], [3.985, 9.291, 7.802], [4.941, 5.082, 6.432], [10.148, 10.404, 9.612], [10.035, 4.465, 7.661], [1.264, 8.725, 8.39], [8.048, 9.364, 7.925], [1.68, 3.224, 8.458], [7.469, 8.053, 8.725], [3.844, 10.354, 12.442], [3.544, 7.342, 9.653], [2.544, 0.498, 11.67], [6.226, 5.941, 5.915], [8.746, 0.332, 5.795], [5.272, 4.419, 9.377], [3.886, 6.48, 10.999], [8.416, 2.32, 7.569], [9.141, 0.748, 10.572], [4.161, 3.267, 9.453], [5.539, 1.998, 6.345], [4.389, 0.881, 6.074], [0.205, 6.099, 12.482], [0.188, 8.132, 10.88], [7.829, 1.351, 9.863], [3.386, 0.126, 7.116], [2.619, 1.848, 10.765], [0.529, 4.928, 10.122], [2.026, 5.938, 6.279], [8.602, 10.275, 11.741], [4.823, 9.172, 11.872], [6.744, 3.705, 9.32], [6.88, 1.986, 5.422], [7.811, 8.13, 5.657], [4.512, 8.522, 9.103], [0.859, 4.606, 8.575], [10.009, 1.952, 11.211], [0.389, 2.174, 12.552], [1.22, 8.806, 6.769], [1.114, 5.064, 11.63], [5.104, 5.442, 10.639], [9.922, 4.499, 6.032], [8.8, 5.603, 5.636], [1.813, 5.718, 7.88], [5.887, 7.891, 8.584], [10.308, 7.664, 12.399], [1.033, 3.659, 12.446], [6.348, 9.152, 12.438], [4.932, 5.23, 8.035], [3.539, 5.602, 5.813], [2.035, 9.839, 10.668], [1.464, 0.98, 12.793], [0.9, 5.006, 5.516], [4.894, 9.54, 10.294], [0.775, 9.25, 9.845], [7.776, 8.203, 10.293], [8.709, 7.843, 12.649], [4.967, 3.49, 6.121], [1.839, 7.519, 6.026], [0.57, 8.504, 13.569], [8.409, 1.913, 5.998], [7.998, 6.759, 7.873], [3.024, 1.074, 8.359], [6.271, 5.268, 23.062], [7.383, 3.519, 22.772], [0.62, 0.11, 20.136], [10.104, 0.016, 22.575], [9.232, 0.499, 19.513], [7.713, 1.77, 24.586], [1.732, 2.604, 16.368], [4.904, 1.766, 24.538], [10.103, 3.512, 22.57], [3.607, 0.016, 24.161], [5.029, 9.157, 18.503], [2.135, 0.015, 22.769], [7.384, 0.021, 22.773], [4.585, 10.145, 20.399], [1.019, 1.766, 23.051], [0.75, 3.127, 18.753], [1.021, 8.766, 23.054], [2.462, 8.767, 24.584], [2.462, 1.768, 24.577], [8.859, 3.516, 24.159], [1.021, 5.265, 23.052], [10.309, 3.479, 17.112], [8.46, 3.417, 19.759], [2.841, 0.535, 19.676], [6.272, 8.77, 23.061], [0.956, 6.921, 18.577], [1.828, 7.033, 20.298], [6.431, 5.343, 20.866], [4.855, 0.019, 22.578], [2.68, 1.225, 17.75], [7.195, 5.136, 19.008], [8.858, 0.018, 24.161], [7.715, 5.267, 24.588], [9.521, 10.396, 17.222], [10.156, 1.767, 24.531], [4.905, 5.267, 24.537], [2.133, 7.016, 22.77], [6.268, 1.769, 23.062], [3.952, 3.725, 18.953], [0.836, 0.119, 18.07], [3.607, 7.015, 24.162], [3.605, 3.516, 24.161], [6.896, 8.385, 17.689], [10.102, 7.015, 22.571], [4.905, 8.766, 24.534], [3.146, 7.991, 17.305], [2.462, 5.266, 24.583], [6.032, 8.83, 20.992], [6.079, 1.058, 20.194], [8.861, 7.016, 24.162], [7.715, 8.772, 24.588], [0.796, 1.881, 20.992], [10.36, 3.596, 20.465], [9.078, 1.89, 17.106], [4.854, 7.016, 22.578], [10.157, 5.264, 24.527], [4.854, 3.516, 22.579], [2.134, 3.518, 22.766], [10.157, 8.761, 24.53], [5.316, 4.698, 16.196], [9.027, 8.315, 17.408], [0.913, 8.782, 20.868], [6.834, 6.399, 16.875], [5.244, 7.062, 20.463], [0.799, 5.303, 20.901], [7.383, 7.02, 22.778], [7.554, 1.565, 19.014], [10.245, 6.739, 17.052], [3.526, 8.274, 20.454], [7.463, 10.387, 17.708], [9.288, 6.298, 15.268], [9.243, 5.116, 17.844], [0.438, 8.859, 14.875], [8.892, 2.895, 14.206], [4.954, 3.025, 18.285], [8.654, 5.214, 14.88], [3.472, 10.239, 16.883], [5.252, 8.642, 16.273], [3.449, 5.693, 20.272], [10.205, 9.849, 15.393], [9.865, 2.058, 13.813], [6.761, 3.897, 14.061], [4.62, 4.153, 15.132], [7.117, 7.229, 19.262], [1.148, 8.032, 15.876], [4.553, 1.966, 17.593], [5.335, 6.685, 14.975], [7.369, 5.108, 14.358], [6.313, 3.313, 18.424], [4.127, 5.022, 19.306], [2.554, 8.018, 16.075], [4.672, 7.796, 15.336], [4.153, 9.077, 17.317], [1.22, 4.87, 16.28], [5.918, 5.928, 16.0], [2.13, 3.886, 15.942], [7.591, 2.824, 13.798], [3.27, 4.009, 15.179], [9.285, 3.939, 15.059], [5.132, 5.765, 18.732], [3.356, 7.999, 14.962], [5.399, 3.731, 14.07]]}, "structure_after_r2SCAN": {"cell_angstrom": [10.5, 10.5, 30.0], "elements": "Si O Si Si Si O O O O Si O O Si O O O O O Si O O Si O O Si Si O Si O Si O O O O Si O O Si O Si O O O Si Si O Si Si Si O Si O O O Si O O O O O O O O Si O O O O O Si O O Hf O Hf O O O O O O Hf O O O Hf Hf O Hf O O Hf Hf Hf O O Hf O Hf O O Hf Hf Hf O Hf O O O Hf O O Hf Hf Hf O O O O O O Hf O O Hf O O O O O O O O O O Hf O O Hf Hf O O O O B B B B O O O O O B B O O O O O O B B B B O B B O O O O O O", "tags": "000010011100010000011100110110011101101110000110110000111001101111001000221212122212212122222111211121122122221122122121122111222221111112111111111111111111111111111111111111", "positions_angstrom": [[8.664, 9.329, 6.405], [10.185, 8.838, 6.344], [7.684, 6.596, 6.258], [7.259, 2.282, 8.684], [7.813, 8.885, 11.773], [2.057, 10.131, 6.326], [5.978, 1.662, 7.891], [2.634, 5.64, 11.521], [4.308, 7.656, 12.055], [2.844, 2.383, 9.247], [9.453, 3.037, 5.412], [3.985, 9.291, 7.802], [4.941, 5.082, 6.432], [10.144, 10.415, 9.593], [10.035, 4.465, 7.661], [1.264, 8.725, 8.39], [8.048, 9.364, 7.925], [1.68, 3.224, 8.458], [7.469, 8.053, 8.725], [3.839, 10.37, 12.432], [3.54, 7.346, 9.644], [2.528, 0.506, 11.677], [6.226, 5.941, 5.915], [8.746, 0.332, 5.795], [5.271, 4.42, 9.378], [3.892, 6.493, 10.994], [8.416, 2.32, 7.569], [9.15, 0.761, 10.565], [4.159, 3.268, 9.448], [5.539, 1.998, 6.345], [4.389, 0.881, 6.074], [0.198, 6.114, 12.463], [0.165, 8.108, 10.824], [7.83, 1.358, 9.864], [3.386, 0.126, 7.116], [2.62, 1.844, 10.76], [0.526, 4.94, 10.113], [2.026, 5.938, 6.279], [8.62, 10.286, 11.734], [4.824, 9.196, 11.861], [6.744, 3.711, 9.301], [6.88, 1.986, 5.422], [7.811, 8.13, 5.657], [4.512, 8.522, 9.103], [0.859, 4.606, 8.575], [10.023, 1.965, 11.193], [0.392, 2.204, 12.541], [1.22, 8.806, 6.769], [1.116, 5.088, 11.62], [5.103, 5.448, 10.633], [9.922, 4.499, 6.032], [8.8, 5.603, 5.636], [1.813, 5.718, 7.88], [5.887, 7.891, 8.584], [10.31, 7.68, 12.363], [1.058, 3.676, 12.411], [6.351, 9.188, 12.418], [4.932, 5.23, 8.035], [3.539, 5.602, 5.813], [2.007, 9.842, 10.684], [1.456, 1.005, 12.795], [0.9, 5.006, 5.516], [4.883, 9.555, 10.281], [0.762, 9.254, 9.837], [7.77, 8.216, 10.29], [8.716, 7.863, 12.636], [4.967, 3.49, 6.121], [1.839, 7.519, 6.026], [0.618, 8.577, 13.445], [8.409, 1.913, 5.998], [7.998, 6.759, 7.873], [3.024, 1.074, 8.359], [6.433, 5.451, 22.899], [7.545, 3.701, 22.609], [0.76, 0.301, 19.961], [10.266, 0.199, 22.411], [9.365, 0.66, 19.313], [7.875, 1.952, 24.423], [1.838, 2.861, 16.198], [5.066, 1.949, 24.375], [10.265, 3.694, 22.407], [3.769, 0.198, 23.998], [5.169, 9.29, 18.376], [2.297, 0.198, 22.606], [7.546, 0.203, 22.609], [4.705, 10.329, 20.282], [1.181, 1.948, 22.888], [0.887, 3.298, 18.599], [1.183, 8.948, 22.891], [2.625, 8.95, 24.421], [2.624, 1.951, 24.414], [9.021, 3.699, 23.996], [1.183, 5.447, 22.889], [10.427, 3.664, 16.98], [8.606, 3.581, 19.594], [2.987, 0.76, 19.505], [6.434, 8.953, 22.897], [1.075, 7.136, 18.431], [1.952, 7.225, 20.15], [6.58, 5.523, 20.706], [5.017, 0.201, 22.415], [2.82, 1.45, 17.6], [7.346, 5.312, 18.868], [9.02, 0.201, 23.998], [7.877, 5.45, 24.425], [9.646, 10.586, 17.075], [10.319, 1.95, 24.367], [5.067, 5.45, 24.374], [2.295, 7.198, 22.607], [6.431, 1.952, 22.898], [4.086, 3.942, 18.702], [0.97, 0.344, 17.888], [3.769, 7.198, 23.999], [3.767, 3.698, 23.998], [7.036, 8.566, 17.542], [10.264, 7.198, 22.407], [5.067, 8.948, 24.371], [3.282, 8.173, 17.15], [2.624, 5.448, 24.42], [6.177, 9.021, 20.826], [6.204, 1.237, 20.0], [9.023, 7.199, 23.999], [7.877, 8.955, 24.424], [0.922, 2.057, 20.828], [10.503, 3.773, 20.318], [9.204, 2.076, 16.928], [5.016, 7.199, 22.414], [10.319, 5.447, 24.364], [5.016, 3.699, 22.416], [2.296, 3.7, 22.602], [10.319, 8.944, 24.367], [5.41, 4.943, 16.029], [9.157, 8.515, 17.263], [1.065, 8.982, 20.699], [6.965, 6.628, 16.678], [5.387, 7.263, 20.294], [0.945, 5.478, 20.731], [7.545, 7.202, 22.614], [7.673, 1.742, 18.828], [10.372, 6.918, 16.914], [3.661, 8.48, 20.335], [7.578, 10.589, 17.532], [9.392, 6.479, 15.122], [9.366, 5.315, 17.71], [0.545, 9.002, 14.739], [8.922, 3.05, 14.154], [5.096, 3.249, 18.025], [8.742, 5.4, 14.751], [3.62, 10.436, 16.803], [5.383, 8.864, 16.12], [3.572, 5.903, 20.034], [10.332, 10.012, 15.231], [9.865, 2.159, 13.794], [6.824, 4.101, 13.942], [4.692, 4.413, 14.973], [7.267, 7.41, 19.106], [1.284, 8.216, 15.736], [4.681, 2.219, 17.297], [5.443, 6.917, 14.799], [7.457, 5.304, 14.216], [6.453, 3.507, 18.22], [4.267, 5.232, 19.08], [2.685, 8.221, 15.927], [4.802, 8.033, 15.183], [4.297, 9.259, 17.192], [1.292, 5.123, 16.137], [6.034, 6.16, 15.822], [2.21, 4.153, 15.782], [7.628, 2.998, 13.73], [3.34, 4.318, 15.017], [9.351, 4.117, 14.95], [5.306, 5.96, 18.559], [3.483, 8.253, 14.81], [5.458, 3.976, 13.907]]}, "run_times": ["melt and quench of 2 cells with the learned potential PET-MAD, 64 runs (174 atoms): 2,327 to 4,877 s each on 4 vCPUs (AMD EPYC, Intel Xeon).", "r²SCAN relaxation, 128 runs (174 atoms): 106 to 581 s each on 16 vCPUs (AMD EPYC, Intel Xeon).", "HSE06 single point, 4 runs (174 atoms): 406 to 969 s each on 16 vCPUs (AMD EPYC, Intel Xeon)."]}